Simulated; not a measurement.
{"formula": "Ce5AgSn3", "space_group": "P6_3/mcm", "property": "surface energy and work function", "of": {"face": "(0 0 0 1)", "terminations": ["Ce3Sn3, with Ce2Ag at 1.66 Å beneath it as cut", "Ce2Ag, with Ce3Sn3 at 1.66 Å beneath it as cut"]}, "method": {"name": "r²SCAN on a slab", "program": "dft", "known_error": "In our r²SCAN tests on four faces of Fe and Ni, work functions were 0.25 to 1.0 eV too low, and Fe's mean surface energy matched measurement; other magnets' are untested."}, "notes": ["The slab was started in the crystal's magnetic order, and no other was tried at the face.", "Its f electrons can settle in other orbitals than the crystal's, which isn't checked directly. In our tests that moved a metal's surface energy by about 0.1 J/m², and made an oxide's far too high.", "The surface stress is rough: in our test on one face of a metal, it went from 0.8 to 1.9 N/m with the mesh and the thickness.", "The moments are sizes, for each element's outermost atoms, however deep those lie. Each is within a sphere whose radius is about 0.4 of its atom's shortest bond, so a change in that bond at the face changes the value by that alone.", "The cut breaks 14.9 Ce–Sn (3.42 to 3.47 Å), 9.9 Ce–Ce (3.31 to 3.86 Å), 3.7 Ce–Ag (3.19 Å) and 1.2 Ag–Ag (3.31 Å) bonds per nm², for the two new faces together.", "The slab's two sides differ, so its energy and stress are their means, and any pair of numbers is in the order of the terminations.", "The slab is bare and stoichiometric. A learned potential (PET-OMat) chose its cut and starting positions, from which r²SCAN relaxed it, with its middle held. A reconstruction may have been missed, and no other thickness was tried.", "The values leave out spin–orbit coupling.", "The remaining notes are on the crystal's structure and ground state.", "r²SCAN leaves the 4f electron of trivalent Ce at the Fermi level, which can make an insulator a metal. A partly filled 4f shell has several states in r²SCAN, and a calculation can end in one that is up to 0.1 eV per atom above the lowest.", "r²SCAN can give a metal moments that are too large, or that the real one lacks, and can choose the wrong order."], "caution": "Some of these results are doubtful; see the notes after them.", "values": {"mean_surface_energy_J_per_m2": 0.85, "work_function_eV": [3.55, 2.79], "mean_tensile_surface_stress_averaged_over_directions_N_per_m": 0.5, "outer_atoms_move_out_from_slab_middle_A": [{"Ce": -0.05, "Sn": -0.06}, {"Ce": -0.05, "Ag": 0.52}], "moment_within_spheres_of_topmost_atoms_μB": [{"Ce": 1.07}, {"Ce": 1.54}], "their_moment_within_spheres_in_the_crystal_μB": [{"Ce": 1.08}, {"Ce": 1.35}]}, "structure": {"cell": {"a": 9.652, "c": 6.619}, "sites": [["Ce", "4d", "1/3", "2/3", 0], ["Ce", "6g", 0.2831, 0, 0.25], ["Ag", "2b", 0, 0, 0], ["Sn", "6g", 0.6283, 0, 0.25]], "relaxed_in": "r²SCAN", "starting_structure": "a calculated one from the Materials Project", "slab": {"atoms": 36, "thickness_A": 13.2, "surface_cell": {"a": 9.65, "b": 9.65, "gamma": 120.0}}}, "ground_state": {"method": "r²SCAN", "program": "dft", "energy_above_hull_meV_per_atom": 14, "magnetic_order": "ferromagnetic"}, "notes_on_the_results": {"notes": ["Those differ slightly, which adds to the error of any difference between the runs, and can by itself fail a check.", "Relaxing forms new Ag–Sn bonds of 2.73 Å.", "It moves Ag atoms by up to 2.4 Å, so the values are of a face that has rearranged, and may no longer end as it was cut.", "Another cut of this face gives 0.8 J/m².", "Another cut of this face, which the learned potential puts about as low or lower, wasn't calculated to the end or failed a check."]}, "run_times": {"this_property": ["The learned potential PET-OMat, first guess at the structure, which DFT may not use (18 atoms): 8 s on 4 vCPUs (AMD EPYC).", "The learned potential PET-OMat, screening and relaxations of candidate slabs, 4 runs (at most 96 atoms): from 2.0 min (1 face) to 5.8 min (11 faces) on 16 vCPUs, summing to 13 min.", "r²SCAN relaxation in a fixed cell, 2 runs (36 atoms, 16 k-points, spin-polarised, cell with vacuum): 47 min (14 steps) and 82 min (50 steps) on 16 vCPUs.", "r²SCAN relaxation in a fixed cell (72 atoms, 12 k-points, spin-polarised, cell with vacuum, 16 steps): 50 min on 32 vCPUs (Intel Xeon).", "r²SCAN single point, 3 runs (spin-polarised): from 7.9 min (18 atoms, 390 k-points) to 32 min (36 atoms, 30 k-points, cell with vacuum) on 16 vCPUs, summing to 69 min.", "r²SCAN single point (72 atoms, 24 k-points, spin-polarised, cell with vacuum): 67 min on 32 vCPUs (Intel Xeon).", "r²SCAN relaxation in a fixed cell, unfinished (72 atoms, 12 k-points, spin-polarised, cell with vacuum): 5.2 h on 32 vCPUs (AMD EPYC).", "r²SCAN relaxation in a fixed cell, with its SCF unconverged, 2 runs (72 atoms, 8 k-points, spin-polarised, cell with vacuum): 2.3 to 4.9 h each on 32 vCPUs.", "r²SCAN relaxation in a fixed cell, with its SCF unconverged, 4 runs (36 atoms, spin-polarised, cell with vacuum): from 27 min (16 k-points) to 82 min (24 k-points, 2 steps) on 16 vCPUs, summing to 3.9 h.", "r²SCAN relaxation in a fixed cell, out of memory, 2 runs (spin-polarised, cell with vacuum): 2 s (36 atoms, 24 k-points) and 7 s (72 atoms, 8 k-points) on 32 vCPUs.", "r²SCAN relaxation in a fixed cell, 2 runs (36 atoms, spin-polarised, cell with vacuum): 3.7 h (24 k-points, 7 steps) and 3.9 h (16 k-points, 13 steps) on 32 vCPUs (Intel Xeon).", "r²SCAN single point, with its SCF unconverged, 2 runs (36 atoms, spin-polarised, cell with vacuum): 40 min (36 k-points) and 1.9 h (54 k-points) on 16 vCPUs.", "r²SCAN single point, 3 runs (36 atoms, spin-polarised): from 67 min (240 k-points) to 2.9 h (36 k-points, cell with vacuum) on 32 vCPUs (Intel Xeon), summing to 6.8 h.", "r²SCAN single point, 2 runs (18 atoms, spin-polarised): 11 min (360 k-points) and 41 min (432 k-points) on 16 vCPUs (Intel Xeon).", "Together these used 1092 vCPU-hours.", "These runs were for 8 cuts of its faces together."]}}